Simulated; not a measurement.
{"formula": "Nb2RuPdSn2", "space_group": "I-42d", "property": "dielectric response", "method": {"name": "r²SCAN perturbation theory, at 0 K", "program": "dft"}, "notes": ["In our tests on crystals that have gaps under 1.5 eV and no Pb or Bi, the electronic permittivity was up to 40% off.", "The indices and the reflectance, at normal incidence, hold well below the gap and above the vibrations, and the polarisability is by Clausius and Mossotti's relation. A single permittivity is a mean over directions, and the single index and the reflectance follow from the mean electronic permittivity. The principal indices are listed lowest first, and the birefringence is their spread.", "Tensors have x along a and y in the plane of a and b, and a Born tensor is that of the atom at its site's listed position, with a row for each direction of the field.", "The listed frequencies are harmonic, at Γ and transverse, with each degenerate set given once. Stability away from Γ wasn't calculated.", "The static permittivity is for a cell that keeps its shape, so it leaves out any part from a piezoelectric strain.", "The values leave out spin–orbit coupling.", "The remaining notes are on the crystal's structure and ground state.", "In an intermetallic compound, boride, carbide or silicide of a transition metal, the gap in r²SCAN can be too wide as well as too narrow."], "caution": "Some of these results are doubtful; see the notes after them.", "values": {"static_permittivity": 35.0, "electronic_permittivity": 24.0, "ionic_permittivity": 11.0, "refractive_index": 4.9, "principal_refractive_indices": [4.896, 4.896, 4.898], "birefringence": 0.002, "reflectance_below_the_gap": 0.437, "electronic_polarisability_Å3_per_formula_unit": 25.1, "static_permittivity_tensor": [[34.4, 0, 0], [0, 34.4, 0], [0, 0, 36.0]], "electronic_permittivity_tensor": [[24.0, 0, 0], [0, 24.0, 0], [0, 0, 24.0]], "born_charges_e": [{"site": "Nb", "mean": 4.43, "tensor": [[4.26, 0, 0], [0, 4.54, 0.91], [0, 1.02, 4.5]]}, {"site": "Ru", "mean": -7.41, "tensor": [[-7.38, 0.09, 0], [-0.09, -7.38, 0], [0, 0, -7.48]]}, {"site": "Pd", "mean": -4.28, "tensor": [[-4.25, 0.05, 0], [-0.05, -4.25, 0], [0, 0, -4.34]]}, {"site": "Sn", "mean": 1.42, "tensor": [[1.45, 0, 0], [0, 1.39, -0.08], [0, 0.15, 1.41]]}], "infrared_active_frequencies_cm-1": [100, 102, 126, 159, 165, 180, 183, 183, 188, 213, 216, 220, 228, 232], "permittivity_that_each_adds": [0.29, 0.04, 0.0, 0.22, 0.0, 1.67, 0.0, 0.25, 0.01, 1.56, 3.25, 0.66, 0.0, 3.05], "other_optical_frequencies_cm-1": [105, 111, 125, 128, 159, 216, 220, 228, 229, 231], "highest_polar_longitudinal_frequency_cm-1": 265}, "structure": {"cell": {"a": 6.203, "c": 12.373}, "sites": [["Nb", "8d", 0.2377, 0.25, 0.125], ["Ru", "4a", 0, 0, 0], ["Pd", "4b", 0, 0, 0.5], ["Sn", "8d", 0.7477, 0.25, 0.125]], "relaxed_in": "r²SCAN", "starting_structure": "a calculated one from the Open Quantum Materials Database"}, "ground_state": {"method": "r²SCAN", "program": "dft", "energy_above_hull_meV_per_atom": 2, "magnetic_order": "none"}, "notes_on_the_results": {"notes": ["The k-mesh may be coarse for the vibrations. It wasn't refined further, since a small error in their forces would change the static permittivity by under 4%.", "The least direct gap is only 0.81 eV in r²SCAN, whose gaps are usually too narrow, so the electronic permittivity and the figures that grow with it may be too large. In our tests r²SCAN's ε∞ was 7% above measurement in GaAs, but 29% in Cu₂O, whose band edge has d states.", "Of the 11.0 that the ions add to the mean permittivity, 3.25 comes from the vibration at 216 cm⁻¹ (kinetic energy 52% Ru, 19% Nb, 15% Pd and 14% Sn), 3.05 from that at 232 cm⁻¹ (66% Ru, 16% Sn and 16% Nb) and 1.67 from that at 180 cm⁻¹ (88% Nb). The lowest vibration that adds 0.1 or more is at 100 cm⁻¹ (62% Sn, 15% Ru and 14% Pd), and adds 0.29. The polar vibrations' mean frequency, weighted by what each adds and taken over inverse squares, is 200 cm⁻¹.", "The lowest optical vibration's kinetic energy is 62% Sn, 15% Ru and 14% Pd, and the highest one's 66% Ru, 16% Sn and 16% Nb."], "on_the_method": {"known_error": "In our tests against measurements, in r²SCAN, electronic permittivities over 5, in transition metals' compounds, were typically 16% too high (12 crystals), and static ones from 20 to 40 were 16% off (20, mostly measured at room temperature)."}}, "run_times": {"this_property": ["r²SCAN DFPT Γ-point phonons, permittivity and Born charges with their ground state (12 atoms, 5×5×5 k-mesh, 7×7×7 k-mesh for the density and further k-points of its own for the field's response): 2.4 min on 16 vCPUs (Intel Xeon)."]}}